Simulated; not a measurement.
{"formula": "VPt12Al3", "space_group": "P4/mmm", "property": "orbital make-up of the electronic states", "method": {"name": "r²SCAN, with Löwdin's projections of the states", "program": "our DFT code", "known_error": "In our tests on 61 crystals, our DFT code and VASP agreed within 0.05 eV on a centre and 1 point on a share nine times in ten, but another choice of orbitals often changes a share by 10 to 60% of itself, and typically moves a centre by 0.1 eV, or by 0.3 for an early metal's d and 0.7 for a metal's p."}, "notes": ["Our DFT code projects the states on free atoms' orbitals, made orthogonal by Löwdin's method, and our own script averages over energy, so counts and shares are approximate.", "A shell's centre is the mean energy of the middle 80% of its filled states, over all its element's atoms, and its marks are the means around their 10% and 90% points. Its count includes its share of the bonds, so a formally empty shell has one too.", "Energies are from the Fermi level, and states are counted down to −12 eV, or −17 for V 3d and Al 3p. A shell may have gaps between its marks, so its centre is a mean and needn't be a level. Weight in a distant band can pull a mark far out, and the centre too.", "Densities of states are of both spins, and are converged to about 5%, except beside narrow peaks and in dips. Those at the Fermi level are averaged over about 0.1 eV, so beside a steep edge they take in its tail.", "The rest of the states lies in shells that aren't named, such as most elements' outer s, or in no orbital, as between the atoms. Most metals' empty p shells aren't projected on, so their neighbours' counts and shares take in part of that weight.", "These states are calculated without spin–orbit coupling, which would split Pt 5d.", "The remaining notes are on the crystal's structure and ground state.", "r²SCAN can give a metal moments that are too large, or that the real one lacks, and can choose the wrong order."], "caution": "The crystal's structure or ground state is in some doubt; see the notes after the results.", "values": {"filled_shells": {"V 3d": {"electrons_per_atom": 3.7, "centre_eV": -2.37, "lower_mark_eV": -5.8, "upper_mark_eV": -0.3}, "Pt 5d": {"electrons_per_atom": 8.9, "centre_eV": -3.73, "lower_mark_eV": -6.3, "upper_mark_eV": -1.2}, "Al 3p": {"electrons_per_atom": 2.1, "centre_eV": -5.08, "lower_mark_eV": -8.1, "upper_mark_eV": -1.6}}, "states_at_the_fermi_level_per_eV_per_atom": 0.63, "mean_states_per_eV_per_atom_in_ranges_from_the_fermi_level": {"−1.5 to 0 eV": 0.75, "−0.3 to 0 eV": 0.7, "0 to 0.3 eV": 0.51, "0 to 1.5 eV": 0.45}, "shares_at_the_fermi_level_percent": {"Pt 5d": 83, "V 3d": 9, "Al 3p": 2, "the rest": 6}, "states_at_the_fermi_level_per_eV_per_atom_of_its_element": {"V 3d": 0.87, "Pt 5d": 0.7, "Al 3p": 0.067}}, "structure": {"cell": {"a": 3.891, "c": 15.557}, "sites": [["V", "1a", 0, 0, 0], ["Pt", "1c", 0.5, 0.5, 0], ["Pt", "1d", 0.5, 0.5, 0.5], ["Pt", "2h", 0.5, 0.5, 0.2492], ["Pt", "4i", 0, 0.5, 0.1236], ["Pt", "4i", 0, 0.5, 0.375], ["Al", "1b", 0, 0, 0.5], ["Al", "2g", 0, 0, 0.2538]], "relaxed_in": "r²SCAN", "starting_structure": "a calculated one from the Alexandria database"}, "ground_state": {"method": "r²SCAN", "program": "our DFT code", "energy_above_hull_meV_per_atom": 3, "magnetic_order": "antiferromagnetic", "kind_of_order_is_decided_in_this_method": false}, "notes_on_the_results": {"notes": ["Within 1.5 eV of the Fermi level the density of states, per eV and atom and averaged over about 0.1 eV, is highest (0.98) at −1.20 eV. Within 1.5 eV of the Fermi level it is lowest (0.23) at +0.60 eV.", "The remaining notes are on the crystal's structure and ground state.", "The magnetic order is undecided, since the lowest states are too close to rank with confidence."]}, "run_times": {"this_property": ["Our DFT code, r²SCAN single point with density of states (32 atoms, 243 k-points, 867-point k-mesh for the density of states, spin-polarised): 2.4 min on 16 vCPUs (AMD EPYC)."]}}